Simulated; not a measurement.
{"formula": "LiTl4AcO8", "space_group": "R3m", "property": "relaxed structure and formation energy", "method": {"name": "r²SCAN", "program": "our DFT code", "known_error": "On oxides and halides in our tests, it missed measured formation enthalpies by 0.07 eV per atom and volumes by 1% on average."}, "notes": ["A learned potential took the relaxation's first steps, and DFT finished it. No distortion of lower symmetry was looked for, except any that an order of spins or orbitals brings, so the crystal may be unstable against one.", "The values with spin–orbit coupling rest on a further run, with no atom moved. All the others leave it out. In our tests on six compounds, our DFT code and VASP differed by 0.01 eV per atom on average in the coupling's effect on the formation energy.", "The hull is built from a list of measured and predicted phases of these elements, in the same method. Most of those were relaxed by a learned potential and then loosely by DFT, which in a few left the potential's cell as it was.", "Without spin–orbit coupling, which lowers free atoms of Tl, Pb, Bi and Po, the cohesive energy is too high.", "A label such as Tl1 counts that element's sites, in the structure's order.", "The formation energy is relative to bcc Li, hcp Tl, fcc Ac and O₂ molecules.", "Our list of phases has no other structure of this formula, so none was compared.", "Actinium has no stable isotope, so this crystal is radioactive."], "caution": "Some of these results are doubtful; see the notes after them.", "values": {"formation_energy_eV_per_atom": -1.35, "energy_above_hull_meV_per_atom": 91, "cohesive_energy_eV_per_atom": 3.93, "band_gap_eV": 0.0, "states_at_fermi_level_per_eV_per_atom": null, "unenhanced_sommerfeld_coefficient_mJ_per_K2_per_mol_of_atoms": null, "density_g_per_cm3": 8.91, "volume_Å3_per_atom": 15.7, "magnetic_order": "none", "formation_energy_with_spin_orbit_eV_per_atom": -1.325, "band_gap_with_spin_orbit_eV": 0.0, "states_at_fermi_level_with_spin_orbit_per_eV_per_atom": null, "dimensions_of_bonding": 3, "is_polar": true, "nearest_neighbours_Å": {"Li–O": 1.97, "Tl–O": 2.13, "Ac–O": 2.36}, "neighbours": {"Li": "6 O (3 at 1.97 and 3 at 2.79 Å) [LiO₆ octahedron, uneven bonds, angles 78 to 94°]", "Tl1": "4 O (1 at 2.13 and 3 at 2.20 Å) [TlO₄ tetrahedron, angles 103 to 116°]", "Tl2": "6 O at 2.25 to 2.39 Å [TlO₆ octahedron, angles 80 to 101°]", "Ac": "4 O (3 at 2.36 and 1 at 2.41 Å) [AcO₄, with angles of 98 and 118°]", "O1": "4 Tl (1 at 2.13 and 3 at 2.39 Å)", "O2": "3 Tl at 2.31 Å and 1 Ac at 2.41 Å", "O3": "3 Tl (1 at 2.20 and 2 at 2.27 Å) and 1 Li at 2.79 Å", "O4": "1 Li at 1.97 Å, 2 Tl at 2.25 Å and 1 Ac at 2.36 Å"}, "shortest_distances_of_other_pairs_Å": {"Li–Tl": 3.06, "Tl–Tl": 3.37, "Tl–Ac": 3.56}, "lowest_mixture_of_other_formulas": [{"formula": "Tl5Ac3O12", "space_group": "Ia-3d", "share_of_atoms": 0.476, "formation_energy_eV_per_atom": -1.868, "structure_is_from": "Alexandria"}, {"formula": "LiTlO2", "space_group": "P4/nmm", "share_of_atoms": 0.286, "formation_energy_eV_per_atom": -1.279, "structure_is_from": "our own calculations"}, {"formula": "Tl2O3", "space_group": "Ia-3", "share_of_atoms": 0.238, "formation_energy_eV_per_atom": -0.783, "structure_is_from": "the Materials Project"}], "energy_above_that_mixture_meV_per_atom": 91}, "structure": {"cell": {"a": 6.933, "c": 15.844}, "sites": [["Li", "3a", 0, 0, 0], ["Tl", "3a", 0, 0, 0.3947], ["Tl", "9b", 0.162, 0.838, 0.8505], ["Ac", "3a", 0, 0, 0.6196], ["O", "3a", 0, 0, 0.2604], ["O", "3a", 0, 0, 0.7719], ["O", "9b", 0.1682, 0.8318, 0.1215], ["O", "9b", 0.1947, 0.8053, 0.6001]], "relaxed_in": "r²SCAN", "before_relaxation": {"source": "a calculated one from the Alexandria database", "space_group": "R3m", "cell": {"a": 6.949, "c": 16.341}, "sites": [["Li", "3a", 0, 0, 0], ["Tl", "3a", 0, 0, 0.3956], ["Tl", "9b", 0.1645, 0.8355, 0.8474], ["Ac", "3a", 0, 0, 0.6271], ["O", "3a", 0, 0, 0.2595], ["O", "3a", 0, 0, 0.772], ["O", "9b", 0.1584, 0.8416, 0.1069], ["O", "9b", 0.1902, 0.8098, 0.593]]}}, "notes_on_the_results": {"notes": ["Through its 6 O, Li shares edges with 6 Tl, and corners with 3 Tl and 3 Ac. Through its 4 O, Tl1 shares corners with 3 Li and 9 Tl (Tl–O–Tl 121 to 126°). Through its 6 O, Tl2 shares edges with 2 Li and 4 Tl, and corners with 3 Tl (Tl–O–Tl 121 to 126°) and 3 Ac. Through its 4 O, Ac shares corners with 3 Li and 9 Tl.", "No moments survive from a start with parallel spins.", "It has no gap, as the valence and conduction bands overlap, by at least 0.15 eV.", "With spin–orbit coupling it has no gap, as the valence and conduction bands overlap by at least 0.17 eV. Without it there is none, as they overlap by at least 0.15 eV. The two overlaps come from different k-points, so a change in them needn't all be the coupling's.", "Its bands, in r²SCAN, touch or overlap only slightly, and that functional can close a real gap.", "No value is given for the states at the Fermi level or the Sommerfeld coefficient, since the states vary too steeply with energy there for an average to describe them."]}, "run_times": {"relaxation_and_ground_state": ["The learned potential PET-MAD, first guess at the structure, which DFT may not use (14 atoms): 11 s on 4 vCPUs (Intel Xeon).", "Our DFT code, r²SCAN single point, 4 runs (14 atoms): from 18 s (108 k-points, light settings) to 59 s (448 k-points) on 4 vCPUs (Intel Xeon), summing to 2.6 min.", "Our DFT code, r²SCAN relaxation (14 atoms, 6×6×6 k-mesh, 11 steps): 3.1 min on 16 vCPUs (Intel Xeon).", "Our DFT code, r²SCAN single point with band energies, 2 runs (14 atoms, 6×6×6 k-mesh): 30 s (bands at 116 k-points) and 74 s (bands at 418 k-points) on 16 vCPUs (Intel Xeon).", "Our DFT code, r²SCAN single point with band energies, 2 runs (14 atoms, 6×6×6 k-mesh): 66 s (bands at 15 k-points) and 77 s (bands at 12 k-points) on 4 vCPUs (Intel Xeon).", "Our DFT code, r²SCAN single point with density of states (14 atoms, 108 k-points, 864-point k-mesh for the density of states): 23 s on 16 vCPUs (Intel Xeon).", "Our DFT code, r²SCAN+SOC single point with density of states (14 atoms, 108 k-points, 864-point k-mesh for the density of states): 3.0 min on 16 vCPUs (Intel Xeon).", "Our DFT code, r²SCAN+SOC single point with band energies (14 atoms, 108 k-points, bands at 11 k-points): 60 s on 16 vCPUs (Intel Xeon).", "Together these used 2.8 vCPU-hours."]}}